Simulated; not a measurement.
{"formula": "AuNpO2(TeO3)2", "space_group": "C2/m", "property": "one free layer's structure and bands, and the energy to peel it off the crystal", "method": {"name": "r²SCAN+rVV10, with HSE06 for the gap that is marked so", "program": "dft", "known_error": "In our tests its exfoliation energies lay within the wide scatter of measurements for three crystals and 35% under the one measurement for a fourth, the gaps of 11 monolayers were on average a fifth narrower than tunnelling spectra give on a substrate (which itself narrows them), and the ionisation energies of three dichalcogenides were within 0.15 eV of the usual values on a substrate, so that with the narrow gaps their affinities came out 0.4 to 0.6 eV too large, while wide-gap BN's ionisation energy was 1.5 eV too small. Those tests were all without HSE06."}, "notes": ["Energies are for each Å² that the layer has in the crystal.", "The layer's other figures leave out spin–orbit coupling.", "The shortest contact between the crystal's layers is O–O.", "The layer was relaxed with about 14 Å of vacuum between its images, keeping its symmetry, and wasn't tested for distortions or unstable vibrations. Its cell is converged to about 0.3% by its stress, with any steps made between relaxations in fixed cells.", "The space group and the ground state are the bulk crystal's, as are the sizes of the errors in the later notes, though their warnings about the method hold for the layer too.", "The remaining notes are on the crystal's structure and ground state.", "The ground state's two gaps alone don't show whether spin–orbit coupling has inverted the bands.", "Where empty 5f levels set the gap, that in r²SCAN+rVV10 can be far narrower than a hybrid functional's, and we haven't tested it against measurement.", "With spin–orbit coupling a gap in r²SCAN+rVV10 is usually too narrow, unless the bands are inverted, so it needn't be nearer the real one than the gap without."], "caution": "Some of these results are doubtful; see the notes after them.", "values": {"exfoliation_energy_meV_per_Å2": 48.0, "exfoliation_energy_meV_per_atom": 137, "layer_band_gap_eV": 0.09, "layer_gap_is_direct": true, "layer_valence_top_at": "S", "layer_conduction_bottom_at": "S", "layer_band_gap_hse06_eV": 0.96, "layer_band_gap_with_spin_orbit_eV": 0.0, "layer_ionisation_energy_eV": 4.65, "layer_electron_affinity_eV": 4.56, "layer_magnetic_order": "none", "layer_thickness_between_outermost_nuclei_Å": 4.82, "layer_strain_when_freed_percent": {"least": -10.0, "greatest": 5.4}, "layer_spacing_in_the_crystal_Å": 5.53, "shortest_contact_between_layers_Å": 2.94}, "structure": {"free_layer": {"layer_group_in_its_standard_setting": "p2/m11", "cell": {"a": 6.016, "b": 5.388, "gamma": 90.0}, "columns": ["element", "x", "y", "height_Å"], "atoms": [["Au", 0.0, 0.0, 0.0], ["Np", 0.5, 0.5, 0.0], ["Te", 0.0, 0.4669, -2.409], ["Te", 0.0, 0.5331, 2.409], ["O", 0.0, 0.1369, -1.903], ["O", 0.2336, 0.6024, -1.409], ["O", 0.7664, 0.6024, -1.409], ["O", 0.5, 0.2054, -0.729], ["O", 0.5, 0.7946, 0.729], ["O", 0.2336, 0.3976, 1.409], ["O", 0.7664, 0.3976, 1.409], ["O", 0.0, 0.8631, 1.903]], "relaxed_in": "r²SCAN+rVV10"}, "bulk_crystal": {"cell": {"a": 11.865, "b": 5.707, "c": 5.989, "beta": 111.23}, "sites": [["Au", "2a", 0, 0, 0], ["Np", "2d", 0, 0.5, 0.5], ["Te", "4i", 0.2314, 0, 0.7479], ["O", "4i", 0.1705, 0, 0.996], ["O", "4i", 0.4659, 0, 0.1879], ["O", "8j", 0.1363, 0.2355, 0.5448]], "relaxed_in": "r²SCAN+rVV10", "starting_structure": "a calculated one from the Alexandria database"}}, "ground_state": {"method": "r²SCAN+rVV10", "program": "dft", "energy_above_hull_meV_per_atom": 151, "magnetic_order": "none"}, "notes_on_the_results": {"notes": ["Where the edges lie is less sure than the gap, since other valleys may come close.", "In HSE06, by the DFT code, at the same positions and without spin–orbit coupling, the layer's gap is 0.96 eV, direct or nearly so. Spin–orbit coupling, which is left out, may narrow this gap, as it does those of UO₃'s forms by 0.4 to 1.0 eV (Wei et al., 2025). Without it, HSE06's gaps for four of those are 0.3 to 1.3 eV wider than the measured ones. The crystal's gap in HSE06 is 1.53 eV.", "In the DFT code's r²SCAN+rVV10, the layer's gap is none, or under 0.05 eV, with spin–orbit coupling and 0.09 eV without. The coupling may have inverted the bands, which wasn't tested."]}, "run_times": {"this_property": ["r²SCAN+rVV10 single point, 79 runs (12 atoms): from 23 s to 73 s (both of those: 252 k-points) on 16 vCPUs, summing to 57 min.", "r²SCAN+rVV10 single point, 2 runs (12 atoms): 1.9 min (18 k-points) and 1.9 min (36 k-points, cell with vacuum) on 4 vCPUs (Intel Xeon).", "r²SCAN+rVV10 relaxation in a fixed cell, 10 runs (12 atoms, 36 k-points, cell with vacuum): from 77 s (4 steps) to 3.8 min (8 steps) on 16 vCPUs (Intel Xeon), summing to 22 min.", "r²SCAN+rVV10 single point with band energies, 6 runs (12 atoms, cell with vacuum): from 26 s (40 k-points, bands at 52 k-points) to 59 s (99 k-points, bands at 70 k-points) on 16 vCPUs, summing to 4.4 min.", "HSE06 single point with band energies, 2 runs (12 atoms, 30 k-points): 5.8 min (bands at 3 k-points) and 5.8 min (bands at 7 k-points) on 32 vCPUs (Intel Xeon).", "HSE06 single point with band energies (12 atoms, 100 k-points, bands at 3 k-points): 3.2 min on 16 vCPUs (Intel Xeon).", "HSE06 single point (12 atoms, 30 k-points): 3.0 min on 32 vCPUs (Intel Xeon).", "r²SCAN+rVV10+SOC single point with band energies (12 atoms, 18 k-points, bands at 12 k-points): 1.7 min on 16 vCPUs (Intel Xeon).", "Together these used 31 vCPU-hours."]}}